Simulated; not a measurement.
{"formula": "RbAgLaBr5", "space_group": "C2/c", "property": "orbital make-up of the electronic states", "method": {"name": "r²SCAN+rVV10, with Löwdin's projections of the states", "program": "our DFT code", "known_error": "In our tests on 61 crystals, our DFT code and VASP agreed within 0.05 eV on a centre and 1 point on a share nine times in ten, but another choice of orbitals often changes a share by 10 to 60% of itself, and typically moves a centre by 0.1 eV, or by 0.3 for an early metal's d and 0.7 for a metal's p."}, "notes": ["Our DFT code projects the states on free atoms' orbitals, made orthogonal by Löwdin's method, and our own script averages over energy, so counts and shares are approximate.", "A shell's centre is the mean energy of the middle 80% of its filled states, over all its element's atoms, and its marks are the means around their 10% and 90% points. Its count includes its share of the bonds, so a formally empty shell has one too.", "Energies are from the valence-band top, and states are counted down to −12 eV, or −17 for Rb 4p, La 5d and Br 4p. A shell may have gaps between its marks, so its centre is a mean and needn't be a level. Weight in a distant band can pull a mark far out, and the centre too.", "The shares of the highest filled and the lowest empty state are means over any states that are degenerate with them. Those within 0.3 eV can differ, since a flatter band nearby can outweigh that state.", "The rest of the states lies in shells that aren't named, such as most elements' outer s, or in no orbital, as between the atoms. At the lowest empty state it is so large that the named shells are a poor description. Most metals' empty p shells aren't projected on, so their neighbours' counts and shares take in part of that weight.", "The d shell of La is wide enough to take in part of the neighbours' states, so its weight in the filled states can be too high.", "The f shell of La is empty in the free atom, so its count is mixed in from other states, and its weight in the filled states depends much on the projection.", "r²SCAN puts the empty f levels of La too low, so their share of the lowest empty states can be too high.", "These states are calculated without spin–orbit coupling, which would split Br 4p and Rb 4p.", "The remaining notes are on the crystal's structure and ground state.", "r²SCAN+rVV10 puts Cu's and Ag's filled d levels too high, so such a compound's gap is typically 1 to 2 eV too narrow, and can close."], "values": {"filled_shells": {"Rb 4p": {"electrons_per_atom": 6.0, "centre_eV": -9.58, "lower_mark_eV": -9.6, "upper_mark_eV": -9.5}, "Ag 4d": {"electrons_per_atom": 9.9, "centre_eV": -1.77, "lower_mark_eV": -3.0, "upper_mark_eV": -0.3}, "La 5d": {"electrons_per_atom": 1.6, "centre_eV": null, "lower_mark_eV": null, "upper_mark_eV": -1.0}, "La 4f": {"electrons_per_atom": 0.2, "centre_eV": -1.31, "lower_mark_eV": -2.4, "upper_mark_eV": -0.3}, "Br 4p": {"electrons_per_atom": 5.5, "centre_eV": -1.77, "lower_mark_eV": -3.0, "upper_mark_eV": -0.5}}, "shares_within_0.3_eV_of_the_valence_band_top_percent": {"Br 4p": 59, "Ag 4d": 37, "La 5d": 1, "La 4f": 1, "the rest": 2}, "shares_within_0.3_eV_of_the_conduction_band_bottom_percent": {"La 4f": 94, "La 5d": 3, "Br 4p": 1, "the rest": 2}, "shares_of_the_highest_filled_state_percent": {"Br 4p": 62, "Ag 4d": 34, "La 4f": 2, "the rest": 1}, "shares_of_the_lowest_empty_state_percent": {"La 5d": 46, "Br 4p": 2, "the rest": 52}}, "structure": {"cell": {"a": 9.168, "b": 12.812, "c": 10.489, "beta": 108.32}, "sites": [["Rb", "4e", 0, 0.3713, 0.25], ["Ag", "4e", 0, 0.6729, 0.25], ["La", "4a", 0, 0, 0], ["Br", "4e", 0, 0.1037, 0.25], ["Br", "8f", 0.132, 0.1984, 0.6169], ["Br", "8f", 0.1835, 0.4284, 0.9659]], "relaxed_in": "r²SCAN+rVV10", "starting_structure": "a calculated one from the Alexandria database"}, "ground_state": {"method": "r²SCAN+rVV10", "program": "our DFT code", "energy_above_hull_meV_per_atom": 94, "magnetic_order": "none"}, "notes_on_the_results": {"notes": ["Part of La 5d lies far down, among the s bands, which pull its lower mark down to −13.4 eV, and can pull its centre too, which comes out at −3.36 eV, so neither is given as a value.", "The highest energy at which Rb 4p holds most of the states is −9.52 eV, and the next band begins 6.20 eV above that."]}, "run_times": {"this_property": ["Our DFT code, r²SCAN+rVV10 single point with density of states (16 atoms, 48 k-points, 384-point k-mesh for the density of states): 66 s on 16 vCPUs (Intel Xeon)."]}}